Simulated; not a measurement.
{"formula": "Hf2ZrNi4Bi4", "space_group": "I-42m", "property": "phonon spectrum", "method": {"name": "harmonic phonons by finite displacements in r²SCAN", "program": "The DFT code for the forces and phonopy 4.13 for the interpolation, with our own scripts for the force constants and sums", "known_error": "In our tests of r²SCAN on insulators without moments, the highest optical frequency at Γ, without any longitudinal shift, was typically 1.3% from the measured one (91 crystals) and the entropy at 298 K 1.2% (62), with nine in ten within about 6 and 4%, but one soft polar mode was 30% too low."}, "notes": ["The force constants are from frozen waves at 4 distinct wavevectors, on a superlattice that is at least 12 Å across.", "The LO–TO splitting is from Born charges and ε∞ found by perturbation theory with r²SCAN.", "The optical frequencies at Γ are without the shift of the longitudinal modes.", "The sums over the modes are given whether or not the crystal survives to each temperature, and leave out anharmonicity and thermal expansion.", "An instability between the calculated wavevectors could be missed, as could a weak one to a uniform strain.", "The Debye temperature is that of a Debye spectrum with the same mean frequency, and can lie far from the usual one, which rests on the sound waves.", "The dispersion's lines are in the reciprocal axes of the conventional cell, and run from Γ up to the wave that doubles the primitive cell. A point with * is interpolated, which is least sure for the lowest branches, and can make a real mode imaginary. At ζ = 0 the longitudinal modes have their shift for that direction.", "Wavevectors q are in the reciprocal axes of the conventional cell.", "The vibrations are calculated without spin–orbit coupling, which can shift them with such heavy atoms."], "caution": "The crystal's structure or ground state is in some doubt; see the notes after the results.", "values": {"has_imaginary_modes": false, "highest_frequency_cm-1": 240, "optical_frequencies_at_gamma_cm-1": [73, 73, 82, 82, 83, 83, 92, 92, 117, 130, 135, 135, 141, 141, 155, 169, 185, 185, 186, 196, 196, 200, 200, 206, 211, 212, 215, 222, 228, 228], "highest_longitudinal_frequency_at_gamma_cm-1": 240, "frequencies_at_zone_boundary_cm-1": {"q = (0, 0, 1)": [48, 48, 63, 63, 75, 81, 81, 84, 84, 84, 85, 115, 119, 139, 139, 140, 144, 144, 147, 186, 186, 194, 198, 198, 198, 198, 206, 207, 219, 227, 227, 229, 232], "q = (1/2, 1/2, 0)": [52, 60, 71, 74, 86, 88, 90, 95, 99, 104, 116, 117, 118, 125, 127, 130, 134, 153, 162, 170, 177, 196, 198, 199, 202, 202, 205, 205, 209, 218, 225, 227, 231], "q = (1/2, 0, 1/2)": [53, 60, 62, 72, 74, 79, 85, 89, 92, 104, 109, 114, 116, 117, 135, 141, 143, 149, 161, 174, 178, 193, 196, 198, 199, 206, 206, 208, 209, 221, 227, 231, 232]}, "dispersion_cm-1": {"(ζ, 0, 0)": {"ζ = 0": [0, 0, 0, 73, 73, 82, 83, 83, 83, 92, 92, 117, 130, 135, 135, 141, 141, 155, 169, 185, 185, 185, 196, 197, 200, 205, 206, 211, 212, 215, 222, 228, 240], "ζ = 1/2*": [53, 55, 62, 73, 73, 80, 84, 87, 95, 108, 110, 115, 115, 126, 126, 136, 144, 152, 165, 168, 181, 192, 196, 198, 199, 204, 207, 208, 209, 222, 228, 229, 233], "ζ = 1": [48, 48, 63, 63, 75, 81, 81, 84, 84, 84, 85, 115, 119, 139, 139, 140, 144, 144, 147, 186, 186, 194, 198, 198, 198, 198, 206, 207, 219, 227, 227, 229, 232]}, "(ζ, ζ, 0)": {"ζ = 0": [0, 0, 0, 73, 73, 82, 83, 83, 83, 92, 92, 117, 130, 135, 135, 141, 141, 155, 169, 185, 185, 185, 196, 197, 200, 205, 206, 211, 212, 215, 222, 228, 240], "ζ = 1/4*": [40, 43, 65, 70, 74, 84, 90, 90, 95, 98, 101, 108, 125, 127, 132, 136, 139, 156, 168, 176, 178, 191, 198, 198, 201, 202, 206, 209, 210, 218, 226, 228, 235], "ζ = 1/2": [52, 60, 71, 74, 86, 88, 90, 95, 99, 104, 116, 117, 118, 125, 127, 130, 134, 153, 162, 170, 177, 196, 198, 199, 202, 202, 205, 205, 209, 218, 225, 227, 231]}, "(0, 0, ζ)": {"ζ = 0": [0, 0, 0, 73, 73, 82, 82, 83, 83, 92, 92, 117, 130, 135, 135, 141, 141, 155, 170, 185, 185, 185, 196, 196, 200, 200, 206, 212, 212, 222, 228, 228, 232], "ζ = 1/2*": [29, 29, 55, 71, 71, 80, 81, 81, 88, 88, 91, 98, 137, 137, 138, 143, 143, 148, 156, 185, 185, 189, 196, 196, 199, 199, 207, 208, 217, 225, 227, 227, 232], "ζ = 1": [48, 48, 63, 63, 75, 81, 81, 84, 84, 84, 85, 115, 119, 139, 139, 140, 144, 144, 147, 186, 186, 194, 198, 198, 198, 198, 206, 207, 219, 227, 227, 229, 232]}}, "density_of_states": {"bin_width_cm-1": 20, "percent_of_modes": [0, 1, 5, 9, 15, 7, 11, 7, 7, 13, 14, 11]}, "mean_frequency_cm-1": 146, "mean_frequency_by_element_cm-1": {"Hf": 122, "Zr": 173, "Ni": 193, "Bi": 105}, "debye_temperature_of_the_mean_frequency_K": 280, "widest_gap_cm-1": 0, "zero_point_energy_meV_per_atom": 27.2, "vibrational_free_energy_meV_per_atom": {"50 K": 27, "100 K": 22, "200 K": 0, "298 K": -32, "600 K": -177, "1000 K": -427}, "vibrational_entropy_J_per_K_mol_atoms": {"50 K": 4.3, "100 K": 13.3, "200 K": 27.4, "298 K": 36.6, "600 K": 53.6, "1000 K": 66.3}, "isochoric_heat_capacity_J_per_K_mol_atoms": {"50 K": 8.5, "100 K": 17.3, "200 K": 22.5, "298 K": 23.8, "600 K": 24.7, "1000 K": 24.8}, "isochoric_specific_heat_at_298_K_J_per_g_K": 0.172, "mean_on_site_force_constant_N_per_m": {"Hf": 172, "Zr": 172, "Ni": 135, "Bi": 159}, "rms_displacement_along_one_axis_at_298_K_Å": {"Hf": 0.067, "Zr": 0.068, "Ni": 0.075, "Bi": 0.073}, "rms_displacement_along_one_axis_at_0_K_Å": {"Hf": 0.03, "Zr": 0.035, "Ni": 0.041, "Bi": 0.03}, "rms_displacement_by_axis_at_298_K_Å": {"Hf": {"c": 0.066, "perpendicular to c": 0.068}, "Zr": {"c": 0.072, "perpendicular to c": 0.066}, "Ni": {"c": 0.075, "perpendicular to c": 0.074}, "Bi": {"c": 0.073, "perpendicular to c": 0.074}}}, "structure": {"cell": {"a": 6.191, "c": 12.17}, "sites": [["Hf", "4d", 0, 0.5, 0.25], ["Zr", "2a", 0, 0, 0], ["Ni", "8i", 0.2347, 0.2347, 0.1311], ["Bi", "4c", 0, 0.5, 0], ["Bi", "4e", 0, 0, 0.2686]], "relaxed_in": "r²SCAN", "starting_structure": "a calculated one from the Open Quantum Materials Database"}, "ground_state": {"method": "r²SCAN", "program": "dft", "energy_above_hull_meV_per_atom": 0, "magnetic_order": "none"}, "notes_on_the_results": {"notes": ["The zone's boundary is listed only where a wave doubles the cell. The softest mode there has 56% of its kinetic energy on Bi, 32% on Hf and 12% on Ni, and moves the atoms mostly perpendicular to c.", "The spectrum has no gap wider than 6 cm⁻¹.", "The remaining notes are on the crystal's structure and ground state.", "Spin–orbit coupling narrows the gap in r²SCAN little, if at all. In our tests on such compounds of Pb, Bi or Po, that gap was typically 20 to 30% narrower than HSE06's, which may itself be too wide."]}, "run_times": {"this_property": ["r²SCAN single point (11 atoms, 256 k-points): 51 s on 4 vCPUs (Intel Xeon).", "r²SCAN single point, 46 runs: from 16 s (11 atoms, 256 k-points) to 2.7 min (22 atoms, 128 k-points) on 16 vCPUs, summing to 51 min.", "r²SCAN DFPT permittivity and Born charges with their ground state (11 atoms, 5×5×5 k-mesh, further k-points of its own for the field's response): 48 s on 16 vCPUs (Intel Xeon).", "phonopy, phonon spectrum and thermal properties from given force constants (11 atoms): 3 s on 4 vCPUs (AMD EPYC).", "phonopy, phonon density of states from given force constants (11 atoms): 2 s on 4 vCPUs (AMD EPYC).", "phonopy, phonon dispersion from given force constants (11 atoms): 2 s on 4 vCPUs (AMD EPYC).", "Together these used 14 vCPU-hours."]}}